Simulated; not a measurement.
{"formula": "CdFeI4", "space_group": "I-4", "property": "effective masses", "method": {"name": "r²SCAN+U+rVV10 without spin–orbit coupling or phonons, as the bare bands' conductivity masses, averaged over each edge's carriers at 300 K", "program": "The DFT code and BoltzTraP2 26.3.1"}, "notes": ["A carrier's mass is the harmonic mean over directions.", "The distance to the next band is the least at one k-point, among the states within 0.1 eV of the edge.", "The masses are averaged over magnetic domains.", "Spin–orbit coupling on its heavy atoms can change the masses markedly.", "The moments are held in their order, which a real crystal may have lost at 300 K. Another order, even of nearly the same energy, can halve or double a heavy mass.", "These masses can depend strongly on the U, and with the same U two codes differed by a quarter in one of our tests. Real carriers in such a crystal may hop as small polarons, which are left out.", "The remaining notes are on the crystal's structure and ground state.", "In our tests on five chlorides and bromides, the gap in r²SCAN with a U was up to 1.5 eV too narrow.", "With spin–orbit coupling a gap in r²SCAN+U+rVV10 is usually too narrow, so it needn't be nearer the real one than the gap without.", "r²SCAN+U+rVV10 can choose the wrong magnetic order, or give one to a crystal that really has none."], "caution": "Some of these results are doubtful; see the notes after them.", "structure": {"cell": {"a": 6.209, "c": 12.182}, "sites": [["Cd", "2a", 0, 0, 0], ["Fe", "2c", 0, 0.5, 0.25], ["I", "8g", 0.2356, 0.2339, 0.3719]], "relaxed_in": "r²SCAN+U+rVV10 (U = 2.5 eV on Fe)", "starting_structure": "a calculated one, made by putting other elements into a structure from the Materials Project or the Crystallography Open Database and relaxing it with the learned potential PET-OMat"}, "values": {"electron_mass_mₑ": 13, "electron_masses_by_direction_mₑ": {"in the ab plane": 15, "along c": 10}, "electron_density_of_states_mass_mₑ": 6.1, "effective_density_of_conduction_states_at_300_K_per_cm3": 3.8e+20, "distance_to_the_next_conduction_band_of_its_spin_eV": 0.12, "hole_mass_mₑ": 2.6, "hole_masses_by_direction_mₑ": {"in the ab plane": 2.5, "along c": 2.8}, "hole_density_of_states_mass_mₑ": 5.0, "effective_density_of_valence_states_at_300_K_per_cm3": 2.8e+20, "distance_to_the_next_valence_band_of_its_spin_eV": 0.04}, "ground_state": {"method": "r²SCAN+U+rVV10", "program": "dft", "energy_above_hull_meV_per_atom": 39, "magnetic_order": "antiferromagnetic"}, "notes_on_the_results": {"notes": ["HSE06 puts a band edge in another valley, so the masses may differ from these.", "The magnetic cell is twice as large as the crystal's primitive cell. That folds the bands, so the next band can be the same one, brought from another wavevector."], "on_the_method": {"known_error": "We have no test on magnets or on bands as narrow as its electrons', whose masses depend strongly on the functional and the U, and whose real carriers often hop as small polarons."}}, "run_times": {"this_property": ["r²SCAN+U+rVV10 single point with band energies, 5 runs (12 atoms, 108 k-points, spin-polarised): from 81 s (bands at 64 k-points) to 5.2 min (bands at 320 k-points) on 16 vCPUs (Intel Xeon), summing to 18 min.", "BoltzTraP2, band interpolation and Boltzmann transport (12 atoms, 16 bands, 602 irreducible k-points): 15 s on 4 vCPUs (Intel Xeon).", "Together these used 4.8 vCPU-hours."]}}